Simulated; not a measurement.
{"material": "amorphous Ge₃₁Sb₂₉S₄₀", "family": "selector and phase-change alloys", "design": {"base": "Ge", "second": "S", "second_percent": 40, "third": "Sb", "third_percent": 29, "fourth": null, "fourth_percent": 0}, "nominal_atomic_percent": {"Ge": 31.0, "S": 40.0, "Sb": 29.0}, "method": "One cell of this glass, which learned potentials quenched from the melt and DFT then relaxed. One cell's values scatter about the glass's. The melts were cooled under a load, which was chosen to bring six trial glasses near their measured densities. So fast a quench leaves more disorder than a real glass has, and the composition may really crystallise or unmix. The cells were relaxed in r²SCAN+rVV10 at one k-point, without spin, first by VASP and then more tightly by our DFT code, which moved this cell's atoms by up to 0.98 Å. The density, the neighbours, the spectrum and HSE06's levels are our DFT code's, of the cells as it left them. The moduli, the formation energy and any dielectric constant are VASP's, of the cells as VASP had left them. A cell counts as relaxed if no force is over 0.15 eV/Å. A learned potential proposes how the ions follow a strain or a field, and directions in which it slides are pinned. That can leave one cell's modulus a fifth too high. The moduli are Voigt's averages, an upper bound. Neighbours are counted within 0.4 Å of the sum of their covalent radii but not across four-membered rings, and their means are over the atoms. The mean bond length averages each kind of bond's median. The formation energy is from the elements' crystals and molecules, whose runs had their own cutoff and k-meshes, with no correction. The electrons' responses are plain r²SCAN's. The spectrum is our DFT code's, of independent electrons on a 2×2×2 mesh, with the empty bands raised by HSE06's shift. Tauc's line is fitted where α is 100,000 to 400,000 per cm. The index is at 1550 nm, from that spectrum alone. The index leaves out the defects' absorption, below the Tauc gap or under 0.25 eV in r²SCAN. From that cut up to the foot of the range of Tauc's fit, or to 0.2 eV above the cut if that is higher, ε₂ is capped by a curve of Tauc's form, (1 − cut/E)², which is scaled to meet the spectrum there, so that ε₂ falls to zero with no step. That shape is a choice. The cut, and the share of ε₂ that the cap keeps, are the whole glass's. A nearly gapless cell's index can be a fifth from the others'. In plain r²SCAN this cell's gap is 0.37 eV at Γ, but 0.15 eV on the spectrum's mesh, so a gap at Γ overstates its band gap.", "check_against_measurements": {"summary": "Against measurements on chalcogenide films and glasses, this method's mean error, and its root-mean-square error in a change, were: density 3% low and 4% (32 cases, and 1 with no value); Young's modulus 14% low and 20% (32 cases); index 7% high and 11% (18 cases); dielectric constant κ 4% high and 24% (8 cases, and 2 with no value); Tauc gap 22% low and 29% (27 cases). Over amorphous materials of all sorts, they were 1% high and 2% for 50 bond lengths, and 1% high and 13% for 53 coordination numbers. Between like materials the Tauc gap did no better than predicting no change. There were too few cases to judge dielectric constant κ. No formation energy or thermal conductivity was compared. The check didn't have the cap on the spectrum, or our DFT code's relaxation, spectra and levels, so the errors with those are untested.", "properties": {"density": {"bar": "met", "least_change_taken_as_resolved": "10%"}, "Young's modulus": {"bar": "missed, with an error in a change of 20%, against a bar of 13% and 44% for predicting no change", "least_change_taken_as_resolved": "22%"}, "refractive index": {"bar": "missed, with an error in a change of 11%, against a bar of 3.5% and 22% for predicting no change", "least_change_taken_as_resolved": "13%"}, "mean bond length": {"bar": "missed, with an error in a change of 2.7% among films, against a bar of 2% and 22% for predicting no change", "least_change_taken_as_resolved": "4%"}, "mean coordination number": {"bar": "missed, with an error in a change of 13% (15% among films), against a bar of 10% and 69% for predicting no change", "least_change_taken_as_resolved": "17%"}}, "failed": {"Tauc gap, between like materials": "an error in a change of 29%, against a bar of 9% and 24% for predicting no change"}}, "atoms_in_the_cell": {"Ge": 30, "S": 39, "Sb": 28}, "density_g_per_cm3": 4.413, "youngs_modulus_gpa": null, "mean_coordination": 2.969, "mean_bond_length_angstrom": 2.512, "formation_energy_ev_per_atom": -0.094, "refractive_index": 3.851, "tauc_gap_ev": 0.677, "bulk_modulus_gpa": null, "shear_modulus_gpa": null, "hse06_gap_between_levels_at_gamma_ev": 0.517, "failures": ["It gave no response to a field. As VASP had left it, its gap in r²SCAN is under 0.25 eV, which is too narrow for a finite field."], "structure_from_the_learned_potential": {"cubic_cell_side_angstrom": 13.595, "positions_angstrom": {"Ge": [[12.762, 1.821, 10.285], [3.457, 4.576, 1.145], [10.604, 0.102, 4.562], [10.707, 0.952, 12.862], [6.65, 4.167, 9.625], [5.689, 5.525, 0.47], [5.341, 7.794, 8.293], [0.891, 3.408, 4.357], [3.41, 10.547, 12.782], [13.503, 7.139, 5.013], [12.287, 10.993, 9.05], [8.487, 1.321, 8.67], [7.002, 10.003, 2.501], [1.804, 8.042, 8.737], [11.406, 11.345, 0.149], [4.144, 11.002, 7.124], [11.288, 7.827, 10.232], [11.293, 6.838, 8.001], [12.452, 4.043, 5.692], [12.401, 8.661, 2.255], [1.556, 5.519, 13.493], [0.399, 8.91, 12.575], [12.499, 9.145, 5.976], [13.181, 5.097, 7.844], [5.208, 12.751, 0.836], [3.542, 11.066, 3.562], [8.808, 13.068, 1.682], [6.662, 6.344, 2.584], [5.916, 12.985, 9.565], [2.193, 11.568, 10.05]], "S": [[9.456, 5.527, 7.927], [11.063, 0.416, 10.697], [0.217, 2.985, 2.287], [5.738, 11.209, 12.978], [3.735, 6.075, 8.86], [7.097, 9.39, 4.743], [7.814, 2.535, 10.586], [6.355, 0.942, 7.632], [12.185, 13.485, 0.535], [11.62, 5.893, 4.679], [13.507, 7.608, 10.627], [13.351, 1.373, 8.15], [6.685, 12.591, 2.567], [2.926, 12.663, 11.803], [4.561, 9.453, 2.395], [6.022, 11.008, 8.256], [8.31, 12.766, 9.618], [1.588, 10.466, 4.412], [3.161, 9.617, 10.409], [4.671, 12.061, 5.197], [0.149, 9.878, 7.718], [2.217, 7.625, 13.317], [13.363, 10.675, 1.401], [3.488, 8.885, 6.858], [8.623, 12.944, 5.579], [6.176, 6.32, 6.497], [10.671, 9.992, 10.2], [8.663, 13.568, 13.11], [3.164, 12.452, 1.843], [11.316, 12.469, 7.73], [11.753, 10.789, 4.702], [9.425, 1.222, 2.852], [1.165, 6.359, 6.719], [12.243, 7.739, 0.121], [5.042, 1.214, 0.085], [10.5, 8.621, 6.784], [9.879, 11.209, 2.077], [0.038, 11.9, 10.549], [2.665, 12.426, 8.034]], "Sb": [[9.056, 11.466, 7.462], [8.312, 8.714, 13.166], [4.198, 2.104, 4.016], [11.571, 3.406, 13.322], [2.945, 1.972, 1.337], [8.612, 6.345, 5.75], [0.981, 4.708, 11.05], [5.259, 7.755, 4.401], [13.456, 12.064, 3.515], [9.058, 7.358, 1.997], [3.425, 1.839, 9.84], [5.855, 3.347, 7.149], [1.336, 1.953, 11.848], [1.291, 7.457, 2.83], [8.245, 3.512, 5.415], [10.627, 2.189, 6.369], [7.374, 3.444, 0.169], [7.53, 6.637, 10.118], [5.81, 7.532, 12.314], [9.737, 6.55, 11.955], [6.708, 3.705, 3.0], [1.827, 1.165, 5.402], [11.742, 4.252, 10.62], [4.246, 4.495, 10.737], [9.599, 4.543, 1.578], [13.146, 5.432, 1.595], [3.173, 4.872, 3.855], [1.69, 2.859, 7.768]]}}, "structure_relaxed_by_dft": {"cubic_cell_side_angstrom": 13.704, "positions_angstrom": {"Ge": [[12.872, 1.825, 10.355], [3.419, 4.632, 1.093], [10.562, 0.088, 5.063], [10.9, 0.895, 12.991], [6.661, 4.404, 9.679], [5.703, 5.416, 0.442], [5.161, 7.777, 8.411], [1.016, 3.625, 4.482], [3.373, 10.702, 12.822], [13.516, 7.191, 5.06], [12.408, 11.081, 9.149], [8.347, 1.408, 8.556], [6.839, 10.177, 1.956], [1.645, 8.044, 8.83], [11.621, 11.395, 0.165], [4.212, 10.946, 7.15], [11.339, 7.956, 10.367], [11.394, 6.979, 8.125], [12.54, 4.004, 5.744], [12.459, 8.741, 2.329], [1.492, 5.609, 13.616], [0.276, 9.024, 12.755], [12.531, 9.292, 5.944], [13.184, 5.095, 7.94], [5.234, 12.934, 0.835], [3.676, 11.049, 3.557], [8.968, 13.134, 1.798], [6.736, 5.883, 2.646], [5.846, 13.102, 9.501], [2.259, 11.605, 10.031]], "S": [[9.466, 5.766, 8.141], [11.202, 0.36, 10.822], [0.37, 3.048, 2.401], [5.744, 11.363, 13.099], [3.661, 5.937, 8.718], [7.587, 9.083, 3.962], [8.088, 2.854, 10.431], [6.254, 1.116, 7.595], [12.377, 13.562, 0.559], [11.622, 5.891, 4.774], [13.542, 7.731, 10.786], [13.52, 1.368, 8.226], [6.78, 12.734, 2.537], [3.028, 12.784, 11.711], [4.529, 9.446, 2.263], [6.059, 11.023, 8.349], [8.257, 13.062, 9.688], [1.732, 10.584, 4.558], [3.129, 9.637, 10.527], [5.022, 11.738, 5.202], [0.074, 9.871, 7.802], [2.098, 7.746, 13.528], [13.568, 10.697, 1.5], [3.486, 8.842, 6.933], [8.588, 12.787, 5.749], [6.333, 6.54, 6.531], [10.789, 10.154, 10.378], [8.793, 0.113, 13.374], [3.282, 12.631, 2.017], [11.357, 12.576, 7.898], [12.005, 11.213, 4.894], [9.702, 1.101, 3.069], [1.036, 6.444, 6.826], [12.218, 7.878, 0.189], [4.974, 1.223, 0.007], [10.554, 8.758, 6.833], [9.972, 11.219, 2.03], [0.123, 12.013, 10.56], [2.717, 12.408, 7.97]], "Sb": [[9.12, 11.514, 7.751], [8.323, 8.776, 13.477], [4.353, 2.315, 3.941], [11.668, 3.352, 13.537], [2.84, 2.037, 1.392], [8.869, 6.357, 5.83], [0.938, 4.771, 11.183], [5.407, 7.538, 4.335], [0.1, 12.127, 3.521], [8.911, 7.429, 2.351], [3.458, 1.894, 9.967], [5.849, 3.62, 7.168], [1.371, 2.024, 11.924], [1.205, 7.48, 2.87], [8.331, 3.537, 5.646], [10.605, 2.319, 6.872], [7.198, 3.285, 13.419], [7.489, 6.92, 10.269], [5.802, 7.604, 12.588], [9.71, 6.628, 12.052], [7.589, 3.284, 2.796], [2.117, 1.386, 5.444], [11.798, 4.266, 10.806], [4.173, 4.601, 10.768], [9.406, 4.691, 0.895], [13.241, 5.413, 1.668], [3.293, 5.069, 3.79], [1.739, 2.93, 7.912]]}}, "structure_as_vasp_had_left_it": {"cubic_cell_side_angstrom": 13.729, "positions_angstrom": {"Ge": [[12.875, 1.828, 10.406], [3.526, 4.585, 1.184], [10.671, 0.088, 4.629], [10.807, 0.936, 13.017], [6.69, 4.357, 9.752], [5.808, 5.462, 0.479], [5.301, 7.907, 8.419], [0.982, 3.411, 4.461], [3.34, 10.719, 12.847], [13.631, 7.236, 5.021], [12.424, 11.1, 9.115], [8.538, 1.493, 8.741], [7.031, 10.087, 2.425], [1.78, 8.094, 8.806], [11.516, 11.441, 0.162], [4.192, 11.102, 7.152], [11.405, 7.938, 10.355], [11.444, 6.946, 8.109], [12.545, 4.043, 5.709], [12.557, 8.712, 2.249], [1.619, 5.582, 13.641], [0.362, 8.973, 12.735], [12.603, 9.271, 5.964], [13.276, 5.124, 7.84], [5.209, 12.814, 0.852], [3.588, 11.119, 3.587], [8.88, 13.123, 1.709], [6.73, 6.24, 2.655], [5.945, 13.211, 9.532], [2.229, 11.653, 10.072]], "S": [[9.565, 5.642, 8.028], [11.2, 0.383, 10.846], [0.303, 3.016, 2.361], [5.709, 11.238, 13.152], [3.74, 6.074, 8.749], [7.18, 9.463, 4.687], [7.974, 2.801, 10.692], [6.451, 1.129, 7.645], [12.295, 13.6, 0.555], [11.755, 5.933, 4.686], [13.638, 7.752, 10.726], [13.481, 1.401, 8.26], [6.731, 12.664, 2.556], [3.031, 12.815, 11.757], [4.599, 9.515, 2.4], [6.08, 11.186, 8.278], [8.346, 13.04, 9.664], [1.644, 10.516, 4.503], [3.134, 9.676, 10.503], [4.756, 12.111, 5.206], [0.107, 9.91, 7.792], [2.213, 7.723, 13.495], [13.522, 10.736, 1.426], [3.538, 8.976, 6.905], [8.693, 12.993, 5.642], [6.347, 6.538, 6.563], [10.805, 10.123, 10.311], [8.758, 13.638, 13.265], [3.181, 12.555, 1.909], [11.427, 12.628, 7.853], [11.976, 11.097, 4.852], [9.495, 1.159, 2.88], [1.132, 6.447, 6.743], [12.326, 7.833, 0.112], [5.017, 1.141, 0.054], [10.616, 8.731, 6.844], [9.943, 11.252, 2.105], [0.08, 11.998, 10.602], [2.66, 12.493, 8.031]], "Sb": [[9.167, 11.629, 7.596], [8.452, 8.681, 13.421], [4.124, 2.119, 4.044], [11.709, 3.413, 13.507], [2.934, 1.961, 1.306], [8.792, 6.495, 5.831], [0.965, 4.808, 11.202], [5.342, 7.819, 4.423], [0.007, 12.116, 3.517], [9.166, 7.257, 2.116], [3.44, 1.943, 9.975], [5.917, 3.55, 7.217], [1.378, 2.051, 11.971], [1.302, 7.486, 2.818], [8.323, 3.656, 5.524], [10.68, 2.238, 6.415], [7.457, 3.325, 0.29], [7.57, 6.851, 10.198], [5.918, 7.556, 12.525], [9.777, 6.565, 11.992], [6.725, 3.569, 3.131], [1.864, 1.167, 5.567], [11.82, 4.27, 10.786], [4.178, 4.676, 10.775], [9.727, 4.483, 1.593], [13.344, 5.399, 1.63], [3.251, 4.918, 3.934], [1.674, 2.938, 7.918]]}}, "notes_on_the_results": {"why_null": "Values of youngs_modulus_gpa, bulk_modulus_gpa and shear_modulus_gpa that aren't known to be sound are left out."}, "run_times": ["melt and quench on a learned NEP in LAMMPS, and an anneal on PET-MAD-S 1.6, 6 runs (97 to 103 atoms): 1,158 to 1,276 s each on 4 vCPUs (AMD EPYC).", "r²SCAN+rVV10 relaxation in our DFT code, 6 runs (97 to 103 atoms): 43 to 155 s each on 8 vCPUs (AMD EPYC, Intel Xeon).", "r²SCAN optical spectrum and HSE06 levels in our DFT code, 6 runs (97 to 103 atoms): 79 to 123 s each on 16 vCPUs (AMD EPYC, Intel Xeon)."]}